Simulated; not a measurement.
{"material": "amorphous HfO₂ on GaN", "family": "amorphous insulators on GaN and silicon carbide", "design": {"channel": "GaN", "host": "Hf", "guest": null, "share": 0.5, "nitrogen": 0}, "what": "one periodic stack of amorphous HfO₂ and GaN(0001), with two interfaces", "formula": "Ga120Hf35H18N120O79", "method": "Quenched from the melt with the learned potential PET-MAD, and partly relaxed in r²SCAN with the channel's inner planes held. The barriers use this stack's line-up, HSE06 edges for the channel, and dielectric-dependent PBE0 edges for the vibrating glass. The channel is two mirrored halves, whose backs are capped with hydrogen and face each other across a gap.", "check_against_measurements": {"summary": "Barriers for holes were compared with 18 photoemission values from three groups, mostly of simple oxides on GaN. A change of insulator within one group's values was 0.63 eV off, against 1.03 eV for predicting no change, but among the metal oxides alone it was hardly better than predicting no change. Barriers for electrons failed the same check (1.6 eV off, no better than no change), and oxynitrides, the interface's own dipole and the other properties are unchecked.", "properties": {"barrier for holes": {"bar": "missed, with an error in a change of 0.63 eV, where 0.5 was allowed and predicting no change gives 1.03", "least_change_taken_as_resolved": "0.65 eV"}}, "failed": {"barrier for electrons": "an error in a change of 1.63 eV, against a bar of 0.50 and 1.60 for predicting no change"}}, "caveats": ["The hybrid's gaps of these glasses can miss those of real films by about 2 eV either way. Silica's is 9.9 eV against a measured 8.9 (Afanas'ev and Stesmans, 2000), and MgO's barriers on GaN are 2.3 eV for holes and 0.1 for electrons, against a measured 1.2 and 2.8 (Supardan and colleagues, 2019)."], "caution": "Some of these results are doubtful; see the notes after them.", "against_photoemission": "In this design's mean, the barrier for holes is 0.26 eV above the median of 2 series of measurements (whose values span 1.3 eV).", "quench_ps": 13.8, "barriers_ev": {"electrons": 1.989, "holes": 1.093}, "r2scan_gap_at_one_k_point_ev": 2.388, "largest_force_left_ev_angstrom": 0.063, "structure_from_learned_potential": {"lattice_angstrom": [[9.567, 5.524, 0.0], [-9.567, 5.524, 0.0], [0.0, 0.0, 44.539]], "sites_fractional": [["Ga", 0.9961, 0.4997, 0.6294], ["Ga", 0.1658, 0.8376, 0.6294], ["Ga", 0.9955, 0.9964, 0.628], ["Ga", 0.1581, 0.3323, 0.6297], ["Ga", 0.3246, 0.6591, 0.6323], ["Ga", 0.3363, 0.1738, 0.6279], ["Ga", 0.5019, 0.5016, 0.6269], ["Ga", 0.6618, 0.8313, 0.6299], ["Ga", 0.4965, 0.0019, 0.6312], ["Ga", 0.6657, 0.334, 0.6285], ["Ga", 0.8325, 0.6654, 0.629], ["Ga", 0.8262, 0.165, 0.6313], ["N", 0.1656, 0.6682, 0.6165], ["N", 0.3338, 0.0038, 0.615], ["N", 0.1632, 0.1668, 0.6161], ["N", 0.3288, 0.4969, 0.6159], ["N", 0.4923, 0.8295, 0.6176], ["N", 0.5012, 0.3363, 0.6134], ["N", 0.6691, 0.6708, 0.6146], ["N", 0.8278, 0.9993, 0.6157], ["N", 0.6634, 0.165, 0.6157], ["N", 0.8325, 0.5012, 0.6147], ["N", 0.9976, 0.8323, 0.6146], ["N", 0.9914, 0.3309, 0.6152], ["Ga", 0.1671, 0.667, 0.5721], ["Ga", 0.334, 0.0005, 0.5715], ["Ga", 0.1665, 0.167, 0.5716], ["Ga", 0.3324, 0.4999, 0.5717], ["Ga", 0.4985, 0.8326, 0.5726], ["Ga", 0.5005, 0.3336, 0.5705], ["Ga", 0.6678, 0.6679, 0.5711], ["Ga", 0.8321, 0.0001, 0.5717], ["Ga", 0.6664, 0.1662, 0.5718], ["Ga", 0.8334, 0.5003, 0.5712], ["Ga", 0.9998, 0.8329, 0.5712], ["Ga", 0.9982, 0.3326, 0.5716], ["N", 0.0, 0.5, 0.5573], ["N", 0.1667, 0.8333, 0.5573], ["N", 0.0, 0.0, 0.5573], ["N", 0.1667, 0.3333, 0.5573], ["N", 0.3333, 0.6667, 0.5573], ["N", 0.3333, 0.1667, 0.5573], ["N", 0.5, 0.5, 0.5573], ["N", 0.6667, 0.8333, 0.5573], ["N", 0.5, 0.0, 0.5573], ["N", 0.6667, 0.3333, 0.5573], ["N", 0.8333, 0.6667, 0.5573], ["N", 0.8333, 0.1667, 0.5573], ["Ga", 0.0, 0.5, 0.5133], ["Ga", 0.1667, 0.8333, 0.5133], ["Ga", 0.0, 0.0, 0.5133], ["Ga", 0.1667, 0.3333, 0.5133], ["Ga", 0.3333, 0.6667, 0.5133], ["Ga", 0.3333, 0.1667, 0.5133], ["Ga", 0.5, 0.5, 0.5133], ["Ga", 0.6667, 0.8333, 0.5133], ["Ga", 0.5, 0.0, 0.5133], ["Ga", 0.6667, 0.3333, 0.5133], ["Ga", 0.8333, 0.6667, 0.5133], ["Ga", 0.8333, 0.1667, 0.5133], ["N", 0.1667, 0.6667, 0.499], ["N", 0.3333, 1.0, 0.499], ["N", 0.1667, 0.1667, 0.499], ["N", 0.3333, 0.5, 0.499], ["N", 0.5, 0.8333, 0.499], ["N", 0.5, 0.3333, 0.499], ["N", 0.6667, 0.6667, 0.499], ["N", 0.8333, 1.0, 0.499], ["N", 0.6667, 0.1667, 0.499], ["N", 0.8333, 0.5, 0.499], ["N", 0.0, 0.8333, 0.499], ["N", 1.0, 0.3333, 0.499], ["Ga", 0.1667, 0.6667, 0.455], ["Ga", 0.3333, 1.0, 0.455], ["Ga", 0.1667, 0.1667, 0.455], ["Ga", 0.3333, 0.5, 0.455], ["Ga", 0.5, 0.8333, 0.455], ["Ga", 0.5, 0.3333, 0.455], ["Ga", 0.6667, 0.6667, 0.455], ["Ga", 0.8333, 1.0, 0.455], ["Ga", 0.6667, 0.1667, 0.455], ["Ga", 0.8333, 0.5, 0.455], ["Ga", 0.0, 0.8333, 0.455], ["Ga", 1.0, 0.3333, 0.455], ["N", 0.0, 0.5, 0.4406], ["N", 0.1667, 0.8333, 0.4406], ["N", 0.0, 0.0, 0.4406], ["N", 0.1667, 0.3333, 0.4406], ["N", 0.3333, 0.6667, 0.4406], ["N", 0.3333, 0.1667, 0.4406], ["N", 0.5, 0.5, 0.4406], ["N", 0.6667, 0.8333, 0.4406], ["N", 0.5, 0.0, 0.4406], ["N", 0.6667, 0.3333, 0.4406], ["N", 0.8333, 0.6667, 0.4406], ["N", 0.8333, 0.1667, 0.4406], ["Ga", 0.0, 0.5, 0.3967], ["Ga", 0.1667, 0.8333, 0.3967], ["Ga", 0.0, 0.0, 0.3967], ["Ga", 0.1667, 0.3333, 0.3967], ["Ga", 0.3333, 0.6667, 0.3967], ["Ga", 0.3333, 0.1667, 0.3967], ["Ga", 0.5, 0.5, 0.3967], ["Ga", 0.6667, 0.8333, 0.3967], ["Ga", 0.5, 0.0, 0.3967], ["Ga", 0.6667, 0.3333, 0.3967], ["Ga", 0.8333, 0.6667, 0.3967], ["Ga", 0.8333, 0.1667, 0.3967], ["N", 0.1667, 0.6667, 0.3823], ["N", 0.3333, 1.0, 0.3823], ["N", 0.1667, 0.1667, 0.3823], ["N", 0.3333, 0.5, 0.3823], ["N", 0.5, 0.8333, 0.3823], ["N", 0.5, 0.3333, 0.3823], ["N", 0.6667, 0.6667, 0.3823], ["N", 0.8333, 1.0, 0.3823], ["N", 0.6667, 0.1667, 0.3823], ["N", 0.8333, 0.5, 0.3823], ["N", 0.0, 0.8333, 0.3823], ["N", 1.0, 0.3333, 0.3823], ["H", 0.3333, 1.0, 0.3594], ["H", 0.1667, 0.1667, 0.3594], ["H", 0.3333, 0.5, 0.3594], ["H", 0.5, 0.8333, 0.3594], ["H", 0.6667, 0.6667, 0.3594], ["H", 0.6667, 0.1667, 0.3594], ["H", 0.8333, 0.5, 0.3594], ["H", 0.0, 0.8333, 0.3594], ["H", 1.0, 0.3333, 0.3594], ["Ga", 0.0031, 0.4966, 0.0006], ["Ga", 0.1749, 0.8364, 0.0034], ["Ga", 0.0033, 0.9971, 0.9986], ["Ga", 0.1702, 0.3302, 0.9992], ["Ga", 0.3446, 0.6666, 0.0018], ["Ga", 0.3398, 0.1648, 0.0006], ["Ga", 0.5062, 0.4983, 0.0], ["Ga", 0.6751, 0.8321, 0.9975], ["Ga", 0.5079, 0.0002, 0.0007], ["Ga", 0.6724, 0.3313, 0.0013], ["Ga", 0.8374, 0.6649, 0.9994], ["Ga", 0.839, 0.1648, 0.0002], ["N", 0.1744, 0.6662, 0.0144], ["N", 0.3417, 0.0019, 0.0158], ["N", 0.17, 0.1625, 0.0138], ["N", 0.3375, 0.4963, 0.0141], ["N", 0.5098, 0.8336, 0.0142], ["N", 0.5041, 0.3318, 0.0146], ["N", 0.6709, 0.6651, 0.0142], ["N", 0.8377, 0.9957, 0.0139], ["N", 0.675, 0.1674, 0.0152], ["N", 0.8381, 0.5, 0.0146], ["N", 0.0033, 0.8318, 0.014], ["N", 0.0065, 0.333, 0.0147], ["Ga", 0.1676, 0.6661, 0.0585], ["Ga", 0.3351, 0.001, 0.059], ["Ga", 0.1666, 0.1658, 0.0579], ["Ga", 0.3336, 0.4988, 0.0582], ["Ga", 0.5022, 0.8338, 0.0581], ["Ga", 0.5004, 0.3333, 0.0584], ["Ga", 0.6672, 0.667, 0.0578], ["Ga", 0.8335, 0.9988, 0.0577], ["Ga", 0.6682, 0.167, 0.0585], ["Ga", 0.834, 0.5004, 0.0583], ["Ga", 0.9996, 0.8333, 0.0581], ["Ga", 0.0009, 0.3331, 0.0582], ["N", 0.0, 0.5, 0.0727], ["N", 0.1667, 0.8333, 0.0727], ["N", 0.0, 0.0, 0.0727], ["N", 0.1667, 0.3333, 0.0727], ["N", 0.3333, 0.6667, 0.0727], ["N", 0.3333, 0.1667, 0.0727], ["N", 0.5, 0.5, 0.0727], ["N", 0.6667, 0.8333, 0.0727], ["N", 0.5, 0.0, 0.0727], ["N", 0.6667, 0.3333, 0.0727], ["N", 0.8333, 0.6667, 0.0727], ["N", 0.8333, 0.1667, 0.0727], ["Ga", 0.0, 0.5, 0.1166], ["Ga", 0.1667, 0.8333, 0.1166], ["Ga", 0.0, 0.0, 0.1166], ["Ga", 0.1667, 0.3333, 0.1166], ["Ga", 0.3333, 0.6667, 0.1166], ["Ga", 0.3333, 0.1667, 0.1166], ["Ga", 0.5, 0.5, 0.1166], ["Ga", 0.6667, 0.8333, 0.1166], ["Ga", 0.5, 0.0, 0.1166], ["Ga", 0.6667, 0.3333, 0.1166], ["Ga", 0.8333, 0.6667, 0.1166], ["Ga", 0.8333, 0.1667, 0.1166], ["N", 0.1667, 0.6667, 0.131], ["N", 0.3333, 1.0, 0.131], ["N", 0.1667, 0.1667, 0.131], ["N", 0.3333, 0.5, 0.131], ["N", 0.5, 0.8333, 0.131], ["N", 0.5, 0.3333, 0.131], ["N", 0.6667, 0.6667, 0.131], ["N", 0.8333, 1.0, 0.131], ["N", 0.6667, 0.1667, 0.131], ["N", 0.8333, 0.5, 0.131], ["N", 0.0, 0.8333, 0.131], ["N", 1.0, 0.3333, 0.131], ["Ga", 0.1667, 0.6667, 0.1749], ["Ga", 0.3333, 1.0, 0.1749], ["Ga", 0.1667, 0.1667, 0.1749], ["Ga", 0.3333, 0.5, 0.1749], ["Ga", 0.5, 0.8333, 0.1749], ["Ga", 0.5, 0.3333, 0.1749], ["Ga", 0.6667, 0.6667, 0.1749], ["Ga", 0.8333, 1.0, 0.1749], ["Ga", 0.6667, 0.1667, 0.1749], ["Ga", 0.8333, 0.5, 0.1749], ["Ga", 0.0, 0.8333, 0.1749], ["Ga", 1.0, 0.3333, 0.1749], ["N", 0.0, 0.5, 0.1893], ["N", 0.1667, 0.8333, 0.1893], ["N", 0.0, 0.0, 0.1893], ["N", 0.1667, 0.3333, 0.1893], ["N", 0.3333, 0.6667, 0.1893], ["N", 0.3333, 0.1667, 0.1893], ["N", 0.5, 0.5, 0.1893], ["N", 0.6667, 0.8333, 0.1893], ["N", 0.5, 0.0, 0.1893], ["N", 0.6667, 0.3333, 0.1893], ["N", 0.8333, 0.6667, 0.1893], ["N", 0.8333, 0.1667, 0.1893], ["Ga", 0.0, 0.5, 0.2332], ["Ga", 0.1667, 0.8333, 0.2332], ["Ga", 0.0, 0.0, 0.2332], ["Ga", 0.1667, 0.3333, 0.2332], ["Ga", 0.3333, 0.6667, 0.2332], ["Ga", 0.3333, 0.1667, 0.2332], ["Ga", 0.5, 0.5, 0.2332], ["Ga", 0.6667, 0.8333, 0.2332], ["Ga", 0.5, 0.0, 0.2332], ["Ga", 0.6667, 0.3333, 0.2332], ["Ga", 0.8333, 0.6667, 0.2332], ["Ga", 0.8333, 0.1667, 0.2332], ["N", 0.1667, 0.6667, 0.2476], ["N", 0.3333, 1.0, 0.2476], ["N", 0.1667, 0.1667, 0.2476], ["N", 0.3333, 0.5, 0.2476], ["N", 0.5, 0.8333, 0.2476], ["N", 0.5, 0.3333, 0.2476], ["N", 0.6667, 0.6667, 0.2476], ["N", 0.8333, 1.0, 0.2476], ["N", 0.6667, 0.1667, 0.2476], ["N", 0.8333, 0.5, 0.2476], ["N", 0.0, 0.8333, 0.2476], ["N", 1.0, 0.3333, 0.2476], ["H", 0.3333, 1.0, 0.2705], ["H", 0.1667, 0.1667, 0.2705], ["H", 0.3333, 0.5, 0.2705], ["H", 0.5, 0.8333, 0.2705], ["H", 0.6667, 0.6667, 0.2705], ["H", 0.6667, 0.1667, 0.2705], ["H", 0.8333, 0.5, 0.2705], ["H", 0.0, 0.8333, 0.2705], ["H", 1.0, 0.3333, 0.2705], ["O", 0.3551, 0.6735, 0.9588], ["O", 0.8498, 0.5109, 0.9032], ["Hf", 0.9272, 0.5072, 0.8145], ["Hf", 0.5489, 0.379, 0.6956], ["O", 0.6888, 0.0411, 0.8034], ["O", 0.3607, 0.7915, 0.8363], ["Hf", 0.4339, 0.0697, 0.7653], ["O", 0.6465, 0.1358, 0.7354], ["Hf", 0.2088, 0.4796, 0.7904], ["Hf", 0.9763, 0.1402, 0.6949], ["Hf", 0.0048, 0.1706, 0.9318], ["O", 0.6411, 0.7691, 0.7764], ["Hf", 0.2735, 0.2662, 0.7381], ["O", 0.4978, 0.0131, 0.6728], ["O", 0.8968, 0.0109, 0.8395], ["O", 0.3659, 0.0045, 0.9091], ["O", 0.6696, 0.3348, 0.9597], ["O", 0.9927, 0.5081, 0.8573], ["O", 0.022, 0.515, 0.9598], ["O", 0.3478, 0.1575, 0.9584], ["O", 0.6847, 0.8123, 0.9561], ["Hf", 0.9095, 0.1498, 0.8085], ["O", 0.4009, 0.2956, 0.8282], ["O", 0.8919, 0.8056, 0.7863], ["Hf", 0.0628, 0.9393, 0.765], ["Hf", 0.48, 0.6352, 0.6973], ["Hf", 0.7261, 0.9839, 0.8709], ["O", 0.1815, 0.3085, 0.9579], ["O", 0.9808, 0.7045, 0.8298], ["O", 0.0156, 0.0928, 0.7799], ["O", 0.9226, 0.7667, 0.7296], ["O", 0.9691, 0.9848, 0.6699], ["O", 0.5067, 0.4936, 0.9581], ["Hf", 0.2927, 0.7597, 0.7431], ["Hf", 0.5126, 0.6807, 0.9289], ["Hf", 0.9234, 0.5855, 0.7026], ["O", 0.1886, 0.8519, 0.7692], ["O", 0.2695, 0.3428, 0.7771], ["O", 0.8786, 0.7739, 0.875], ["Hf", 0.8223, 0.8175, 0.6972], ["O", 0.4786, 0.802, 0.7182], ["Hf", 0.6255, 0.9999, 0.7031], ["O", 0.0376, 0.8154, 0.9163], ["O", 0.7184, 0.3607, 0.834], ["O", 0.3873, 0.5996, 0.8054], ["O", 0.8135, 0.5141, 0.7791], ["O", 0.8072, 0.1345, 0.6739], ["O", 0.5338, 0.5218, 0.6675], ["Hf", 0.8528, 0.8192, 0.9254], ["O", 0.5175, 0.3273, 0.9134], ["O", 0.3674, 0.2064, 0.6693], ["O", 0.1957, 0.6893, 0.9004], ["Hf", 0.8439, 0.801, 0.832], ["O", 0.5517, 0.4652, 0.7692], ["O", 0.3927, 0.4365, 0.7138], ["O", 0.5302, 0.0211, 0.9608], ["O", 0.0, 0.5084, 0.6708], ["O", 0.729, 0.4613, 0.7232], ["Hf", 0.5451, 0.1576, 0.9321], ["O", 0.7016, 0.1949, 0.9058], ["Hf", 0.5316, 0.8017, 0.8058], ["O", 0.6901, 0.6109, 0.8197], ["O", 0.8277, 0.6607, 0.9577], ["O", 0.4341, 0.2177, 0.725], ["O", 0.6552, 0.6692, 0.7202], ["Hf", 0.5839, 0.4131, 0.8089], ["Hf", 0.8724, 0.3429, 0.8853], ["O", 0.6538, 0.8197, 0.8431], ["O", 0.6699, 0.3503, 0.6689], ["O", 0.5993, 0.2436, 0.7836], ["O", 0.1296, 0.613, 0.7986], ["Hf", 0.2158, 0.19, 0.8102], ["Hf", 0.1268, 0.4715, 0.7032], ["O", 0.5293, 0.8263, 0.8989], ["O", 0.6474, 0.8114, 0.6724], ["O", 0.4301, 0.8713, 0.7761], ["O", 0.1732, 0.8784, 0.6692], ["Hf", 0.013, 0.6946, 0.8773], ["O", 0.129, 0.9766, 0.8133], ["O", 0.1424, 0.0598, 0.72], ["O", 0.0088, 0.3094, 0.9037], ["O", 0.3691, 0.5039, 0.9097], ["O", 0.1974, 0.8608, 0.8617], ["O", 0.8135, 0.9829, 0.7177], ["O", 0.2004, 0.8473, 0.9619], ["O", 0.8518, 0.6766, 0.6714], ["Hf", 0.349, 0.34, 0.9297], ["O", 0.1233, 0.6691, 0.7158], ["O", 0.11, 0.304, 0.8202], ["O", 0.3644, 0.9557, 0.7256], ["O", 0.9357, 0.4107, 0.7239], ["O", 0.4094, 0.0368, 0.812], ["Hf", 0.7198, 0.6513, 0.7631], ["O", 0.8505, 0.9899, 0.906], ["Hf", 0.6187, 0.1482, 0.8264], ["Hf", 0.1832, 0.6736, 0.944], ["Hf", 0.2001, 0.9975, 0.931], ["O", 0.0995, 0.2855, 0.7253], ["O", 0.1073, 0.3182, 0.6701], ["Hf", 0.6963, 0.492, 0.9311], ["O", 0.2451, 0.5535, 0.7442], ["O", 0.009, 0.9846, 0.9554], ["O", 0.9014, 0.3278, 0.7883], ["O", 0.6696, 0.6497, 0.912], ["O", 0.1852, 0.1563, 0.9116], ["O", 0.5588, 0.0199, 0.8618], ["O", 0.2814, 0.1265, 0.771], ["Hf", 0.2922, 0.0329, 0.6946], ["Hf", 0.7748, 0.3368, 0.753], ["O", 0.8179, 0.191, 0.8509], ["Hf", 0.2187, 0.8395, 0.8165], ["Hf", 0.3731, 0.8565, 0.8786], ["O", 0.3037, 0.6054, 0.6744], ["O", 0.8764, 0.1649, 0.9609]]}, "structure_after_r2scan": {"lattice_angstrom": [[9.567, 5.524, 0.0], [-9.567, 5.524, 0.0], [0.0, 0.0, 44.539]], "sites_fractional": [["Ga", 0.9953, 0.5005, 0.6301], ["Ga", 0.1663, 0.8395, 0.6299], ["Ga", 0.9953, 0.997, 0.6283], ["Ga", 0.1587, 0.3329, 0.6304], ["Ga", 0.324, 0.6603, 0.6322], ["Ga", 0.3362, 0.1734, 0.6282], ["Ga", 0.5013, 0.5023, 0.627], ["Ga", 0.6615, 0.8321, 0.6295], ["Ga", 0.498, 0.0018, 0.6308], ["Ga", 0.6647, 0.3337, 0.6291], ["Ga", 0.832, 0.6661, 0.629], ["Ga", 0.8274, 0.1662, 0.6317], ["N", 0.1646, 0.6692, 0.6168], ["N", 0.3347, 0.0045, 0.6151], ["N", 0.1633, 0.1673, 0.6162], ["N", 0.3284, 0.4977, 0.616], ["N", 0.4919, 0.8289, 0.617], ["N", 0.5006, 0.3367, 0.6136], ["N", 0.6686, 0.6709, 0.6145], ["N", 0.8282, 0.0002, 0.6158], ["N", 0.6649, 0.1667, 0.6157], ["N", 0.8316, 0.5012, 0.615], ["N", 0.9976, 0.833, 0.6148], ["N", 0.9927, 0.3327, 0.6157], ["Ga", 0.1668, 0.6672, 0.5724], ["Ga", 0.3341, 0.0006, 0.5717], ["Ga", 0.1664, 0.1672, 0.5719], ["Ga", 0.3321, 0.4998, 0.5719], ["Ga", 0.4983, 0.8325, 0.5725], ["Ga", 0.5005, 0.3336, 0.5707], ["Ga", 0.6678, 0.6679, 0.5712], ["Ga", 0.8322, 0.0004, 0.5719], ["Ga", 0.6668, 0.1666, 0.572], ["Ga", 0.8333, 0.5002, 0.5716], ["Ga", 0.9998, 0.8331, 0.5714], ["Ga", 0.9983, 0.3328, 0.572], ["N", 0.0, 0.5, 0.5573], ["N", 0.1667, 0.8333, 0.5573], ["N", 0.0, 0.0, 0.5573], ["N", 0.1667, 0.3333, 0.5573], ["N", 0.3333, 0.6667, 0.5573], ["N", 0.3333, 0.1667, 0.5573], ["N", 0.5, 0.5, 0.5573], ["N", 0.6667, 0.8333, 0.5573], ["N", 0.5, 0.0, 0.5573], ["N", 0.6667, 0.3333, 0.5573], ["N", 0.8333, 0.6667, 0.5573], ["N", 0.8333, 0.1667, 0.5573], ["Ga", 0.0, 0.5, 0.5133], ["Ga", 0.1667, 0.8333, 0.5133], ["Ga", 0.0, 0.0, 0.5133], ["Ga", 0.1667, 0.3333, 0.5133], ["Ga", 0.3333, 0.6667, 0.5133], ["Ga", 0.3333, 0.1667, 0.5133], ["Ga", 0.5, 0.5, 0.5133], ["Ga", 0.6667, 0.8333, 0.5133], ["Ga", 0.5, 0.0, 0.5133], ["Ga", 0.6667, 0.3333, 0.5133], ["Ga", 0.8333, 0.6667, 0.5133], ["Ga", 0.8333, 0.1667, 0.5133], ["N", 0.1667, 0.6667, 0.499], ["N", 0.3333, 1.0, 0.499], ["N", 0.1667, 0.1667, 0.499], ["N", 0.3333, 0.5, 0.499], ["N", 0.5, 0.8333, 0.499], ["N", 0.5, 0.3333, 0.499], ["N", 0.6667, 0.6667, 0.499], ["N", 0.8333, 1.0, 0.499], ["N", 0.6667, 0.1667, 0.499], ["N", 0.8333, 0.5, 0.499], ["N", 0.0, 0.8333, 0.499], ["N", 1.0, 0.3333, 0.499], ["Ga", 0.1667, 0.6667, 0.455], ["Ga", 0.3333, 1.0, 0.455], ["Ga", 0.1667, 0.1667, 0.455], ["Ga", 0.3333, 0.5, 0.455], ["Ga", 0.5, 0.8333, 0.455], ["Ga", 0.5, 0.3333, 0.455], ["Ga", 0.6667, 0.6667, 0.455], ["Ga", 0.8333, 1.0, 0.455], ["Ga", 0.6667, 0.1667, 0.455], ["Ga", 0.8333, 0.5, 0.455], ["Ga", 0.0, 0.8333, 0.455], ["Ga", 1.0, 0.3333, 0.455], ["N", 0.0, 0.5, 0.4406], ["N", 0.1667, 0.8333, 0.4406], ["N", 0.0, 0.0, 0.4406], ["N", 0.1667, 0.3333, 0.4406], ["N", 0.3333, 0.6667, 0.4406], ["N", 0.3333, 0.1667, 0.4406], ["N", 0.5, 0.5, 0.4406], ["N", 0.6667, 0.8333, 0.4406], ["N", 0.5, 0.0, 0.4406], ["N", 0.6667, 0.3333, 0.4406], ["N", 0.8333, 0.6667, 0.4406], ["N", 0.8333, 0.1667, 0.4406], ["Ga", 0.0, 0.5, 0.3967], ["Ga", 0.1667, 0.8333, 0.3967], ["Ga", 0.0, 0.0, 0.3967], ["Ga", 0.1667, 0.3333, 0.3967], ["Ga", 0.3333, 0.6667, 0.3967], ["Ga", 0.3333, 0.1667, 0.3967], ["Ga", 0.5, 0.5, 0.3967], ["Ga", 0.6667, 0.8333, 0.3967], ["Ga", 0.5, 0.0, 0.3967], ["Ga", 0.6667, 0.3333, 0.3967], ["Ga", 0.8333, 0.6667, 0.3967], ["Ga", 0.8333, 0.1667, 0.3967], ["N", 0.1667, 0.6667, 0.3823], ["N", 0.3333, 1.0, 0.3823], ["N", 0.1667, 0.1667, 0.3823], ["N", 0.3333, 0.5, 0.3823], ["N", 0.5, 0.8333, 0.3823], ["N", 0.5, 0.3333, 0.3823], ["N", 0.6667, 0.6667, 0.3823], ["N", 0.8333, 1.0, 0.3823], ["N", 0.6667, 0.1667, 0.3823], ["N", 0.8333, 0.5, 0.3823], ["N", 0.0, 0.8333, 0.3823], ["N", 1.0, 0.3333, 0.3823], ["H", 0.3333, 1.0, 0.3594], ["H", 0.1667, 0.1667, 0.3594], ["H", 0.3333, 0.5, 0.3594], ["H", 0.5, 0.8333, 0.3594], ["H", 0.6667, 0.6667, 0.3594], ["H", 0.6667, 0.1667, 0.3594], ["H", 0.8333, 0.5, 0.3594], ["H", 0.0, 0.8333, 0.3594], ["H", 1.0, 0.3333, 0.3594], ["Ga", 0.9994, 0.4966, 0.0008], ["Ga", 0.1715, 0.8374, 0.0033], ["Ga", 0.9996, 0.9981, 0.9986], ["Ga", 0.1668, 0.3309, 0.9993], ["Ga", 0.3404, 0.6675, 0.0017], ["Ga", 0.3363, 0.1656, 0.0005], ["Ga", 0.5024, 0.4988, 0.0001], ["Ga", 0.671, 0.8325, 0.9977], ["Ga", 0.5046, 0.0011, 0.0006], ["Ga", 0.6688, 0.3318, 0.001], ["Ga", 0.8338, 0.6657, 0.9993], ["Ga", 0.836, 0.1657, 0.0003], ["N", 0.171, 0.6671, 0.0145], ["N", 0.3385, 0.0024, 0.0157], ["N", 0.1669, 0.1634, 0.0138], ["N", 0.3343, 0.4975, 0.0141], ["N", 0.5063, 0.8343, 0.0141], ["N", 0.5012, 0.3324, 0.0146], ["N", 0.6676, 0.6657, 0.0142], ["N", 0.8346, 0.9966, 0.014], ["N", 0.6718, 0.1682, 0.0151], ["N", 0.8348, 0.5006, 0.0144], ["N", 0.0002, 0.8326, 0.014], ["N", 0.0038, 0.3336, 0.0148], ["Ga", 0.1672, 0.6663, 0.0585], ["Ga", 0.3348, 0.0012, 0.0589], ["Ga", 0.1663, 0.1659, 0.0578], ["Ga", 0.3332, 0.499, 0.0581], ["Ga", 0.5019, 0.834, 0.058], ["Ga", 0.5001, 0.3333, 0.0583], ["Ga", 0.6668, 0.667, 0.0578], ["Ga", 0.8332, 0.999, 0.0577], ["Ga", 0.6677, 0.1671, 0.0584], ["Ga", 0.8334, 0.5004, 0.0582], ["Ga", 0.999, 0.8334, 0.0581], ["Ga", 0.0007, 0.3332, 0.0582], ["N", 0.0, 0.5, 0.0727], ["N", 0.1667, 0.8333, 0.0727], ["N", 0.0, 0.0, 0.0727], ["N", 0.1667, 0.3333, 0.0727], ["N", 0.3333, 0.6667, 0.0727], ["N", 0.3333, 0.1667, 0.0727], ["N", 0.5, 0.5, 0.0727], ["N", 0.6667, 0.8333, 0.0727], ["N", 0.5, 0.0, 0.0727], ["N", 0.6667, 0.3333, 0.0727], ["N", 0.8333, 0.6667, 0.0727], ["N", 0.8333, 0.1667, 0.0727], ["Ga", 0.0, 0.5, 0.1166], ["Ga", 0.1667, 0.8333, 0.1166], ["Ga", 0.0, 0.0, 0.1166], ["Ga", 0.1667, 0.3333, 0.1166], ["Ga", 0.3333, 0.6667, 0.1166], ["Ga", 0.3333, 0.1667, 0.1166], ["Ga", 0.5, 0.5, 0.1166], ["Ga", 0.6667, 0.8333, 0.1166], ["Ga", 0.5, 0.0, 0.1166], ["Ga", 0.6667, 0.3333, 0.1166], ["Ga", 0.8333, 0.6667, 0.1166], ["Ga", 0.8333, 0.1667, 0.1166], ["N", 0.1667, 0.6667, 0.131], ["N", 0.3333, 1.0, 0.131], ["N", 0.1667, 0.1667, 0.131], ["N", 0.3333, 0.5, 0.131], ["N", 0.5, 0.8333, 0.131], ["N", 0.5, 0.3333, 0.131], ["N", 0.6667, 0.6667, 0.131], ["N", 0.8333, 1.0, 0.131], ["N", 0.6667, 0.1667, 0.131], ["N", 0.8333, 0.5, 0.131], ["N", 0.0, 0.8333, 0.131], ["N", 1.0, 0.3333, 0.131], ["Ga", 0.1667, 0.6667, 0.1749], ["Ga", 0.3333, 1.0, 0.1749], ["Ga", 0.1667, 0.1667, 0.1749], ["Ga", 0.3333, 0.5, 0.1749], ["Ga", 0.5, 0.8333, 0.1749], ["Ga", 0.5, 0.3333, 0.1749], ["Ga", 0.6667, 0.6667, 0.1749], ["Ga", 0.8333, 1.0, 0.1749], ["Ga", 0.6667, 0.1667, 0.1749], ["Ga", 0.8333, 0.5, 0.1749], ["Ga", 0.0, 0.8333, 0.1749], ["Ga", 1.0, 0.3333, 0.1749], ["N", 0.0, 0.5, 0.1893], ["N", 0.1667, 0.8333, 0.1893], ["N", 0.0, 0.0, 0.1893], ["N", 0.1667, 0.3333, 0.1893], ["N", 0.3333, 0.6667, 0.1893], ["N", 0.3333, 0.1667, 0.1893], ["N", 0.5, 0.5, 0.1893], ["N", 0.6667, 0.8333, 0.1893], ["N", 0.5, 0.0, 0.1893], ["N", 0.6667, 0.3333, 0.1893], ["N", 0.8333, 0.6667, 0.1893], ["N", 0.8333, 0.1667, 0.1893], ["Ga", 0.0, 0.5, 0.2332], ["Ga", 0.1667, 0.8333, 0.2332], ["Ga", 0.0, 0.0, 0.2332], ["Ga", 0.1667, 0.3333, 0.2332], ["Ga", 0.3333, 0.6667, 0.2332], ["Ga", 0.3333, 0.1667, 0.2332], ["Ga", 0.5, 0.5, 0.2332], ["Ga", 0.6667, 0.8333, 0.2332], ["Ga", 0.5, 0.0, 0.2332], ["Ga", 0.6667, 0.3333, 0.2332], ["Ga", 0.8333, 0.6667, 0.2332], ["Ga", 0.8333, 0.1667, 0.2332], ["N", 0.1667, 0.6667, 0.2476], ["N", 0.3333, 1.0, 0.2476], ["N", 0.1667, 0.1667, 0.2476], ["N", 0.3333, 0.5, 0.2476], ["N", 0.5, 0.8333, 0.2476], ["N", 0.5, 0.3333, 0.2476], ["N", 0.6667, 0.6667, 0.2476], ["N", 0.8333, 1.0, 0.2476], ["N", 0.6667, 0.1667, 0.2476], ["N", 0.8333, 0.5, 0.2476], ["N", 0.0, 0.8333, 0.2476], ["N", 1.0, 0.3333, 0.2476], ["H", 0.3333, 1.0, 0.2705], ["H", 0.1667, 0.1667, 0.2705], ["H", 0.3333, 0.5, 0.2705], ["H", 0.5, 0.8333, 0.2705], ["H", 0.6667, 0.6667, 0.2705], ["H", 0.6667, 0.1667, 0.2705], ["H", 0.8333, 0.5, 0.2705], ["H", 0.0, 0.8333, 0.2705], ["H", 1.0, 0.3333, 0.2705], ["O", 0.3463, 0.6749, 0.9589], ["O", 0.8361, 0.512, 0.9036], ["Hf", 0.9066, 0.5102, 0.8148], ["Hf", 0.5404, 0.379, 0.6956], ["O", 0.6712, 0.0424, 0.8038], ["O", 0.3433, 0.7942, 0.8361], ["Hf", 0.4093, 0.072, 0.7661], ["O", 0.6502, 0.1459, 0.7336], ["Hf", 0.1895, 0.4853, 0.7913], ["Hf", 0.9835, 0.1442, 0.6964], ["Hf", 0.994, 0.1737, 0.9314], ["O", 0.6183, 0.7639, 0.7773], ["Hf", 0.2717, 0.2846, 0.7404], ["O", 0.5112, 0.0114, 0.6716], ["O", 0.878, 0.0127, 0.8399], ["O", 0.3536, 0.0071, 0.909], ["O", 0.6594, 0.3356, 0.9595], ["O", 0.9738, 0.5095, 0.8572], ["O", 0.0147, 0.5154, 0.96], ["O", 0.3373, 0.1583, 0.9584], ["O", 0.6735, 0.8135, 0.9563], ["Hf", 0.8914, 0.1536, 0.8091], ["O", 0.382, 0.2963, 0.8289], ["O", 0.872, 0.8051, 0.7862], ["Hf", 0.0446, 0.9431, 0.7664], ["Hf", 0.4783, 0.6426, 0.6968], ["Hf", 0.7099, 0.9886, 0.8717], ["O", 0.1723, 0.3106, 0.9579], ["O", 0.9605, 0.7068, 0.8302], ["O", 0.9977, 0.0957, 0.781], ["O", 0.9233, 0.7731, 0.7288], ["O", 0.9716, 0.987, 0.6701], ["O", 0.4964, 0.4926, 0.9583], ["Hf", 0.2951, 0.7703, 0.7411], ["Hf", 0.5012, 0.6832, 0.9284], ["Hf", 0.9197, 0.5908, 0.7036], ["O", 0.1809, 0.8653, 0.7689], ["O", 0.2505, 0.3478, 0.7793], ["O", 0.8614, 0.7757, 0.8752], ["Hf", 0.8203, 0.8199, 0.6971], ["O", 0.4766, 0.8094, 0.7179], ["Hf", 0.6341, 0.0085, 0.7026], ["O", 0.0246, 0.8202, 0.9159], ["O", 0.6979, 0.3613, 0.8342], ["O", 0.3662, 0.6024, 0.807], ["O", 0.7883, 0.5135, 0.78], ["O", 0.8148, 0.1396, 0.674], ["O", 0.529, 0.5229, 0.6677], ["Hf", 0.8403, 0.8226, 0.9253], ["O", 0.5067, 0.3279, 0.9133], ["O", 0.3616, 0.2064, 0.6695], ["O", 0.1807, 0.6913, 0.9006], ["Hf", 0.8236, 0.8019, 0.8324], ["O", 0.5268, 0.4614, 0.7692], ["O", 0.3876, 0.447, 0.714], ["O", 0.5179, 0.0224, 0.9607], ["O", 0.9933, 0.5083, 0.6714], ["O", 0.7185, 0.4661, 0.7235], ["Hf", 0.534, 0.1582, 0.9318], ["O", 0.6898, 0.19, 0.9056], ["Hf", 0.5133, 0.8036, 0.8067], ["O", 0.6695, 0.6103, 0.8202], ["O", 0.8174, 0.662, 0.9578], ["O", 0.4201, 0.2226, 0.726], ["O", 0.651, 0.6766, 0.7206], ["Hf", 0.5642, 0.413, 0.8095], ["Hf", 0.8587, 0.3447, 0.8855], ["O", 0.6363, 0.8227, 0.8438], ["O", 0.6606, 0.3477, 0.6694], ["O", 0.5815, 0.2428, 0.7831], ["O", 0.1095, 0.6176, 0.7996], ["Hf", 0.1954, 0.1932, 0.8116], ["Hf", 0.1212, 0.4773, 0.7038], ["O", 0.5138, 0.8288, 0.8992], ["O", 0.647, 0.8132, 0.6719], ["O", 0.4146, 0.8735, 0.7763], ["O", 0.1736, 0.8865, 0.6692], ["Hf", 0.9964, 0.697, 0.8772], ["O", 0.1097, 0.9776, 0.8133], ["O", 0.1289, 0.0768, 0.7204], ["O", 0.9968, 0.3133, 0.9038], ["O", 0.3587, 0.5062, 0.9096], ["O", 0.1808, 0.862, 0.8616], ["O", 0.8153, 0.9858, 0.7178], ["O", 0.1885, 0.8463, 0.9617], ["O", 0.8469, 0.6773, 0.6713], ["Hf", 0.3384, 0.3416, 0.9294], ["O", 0.1219, 0.6763, 0.7148], ["O", 0.0897, 0.3069, 0.8214], ["O", 0.354, 0.9657, 0.7249], ["O", 0.9308, 0.4235, 0.7257], ["O", 0.3905, 0.0384, 0.8123], ["Hf", 0.6981, 0.648, 0.7638], ["O", 0.8382, 0.9935, 0.9062], ["Hf", 0.5999, 0.1492, 0.8262], ["Hf", 0.1741, 0.6738, 0.9439], ["Hf", 0.1881, 0.9988, 0.9311], ["O", 0.094, 0.2971, 0.7266], ["O", 0.1106, 0.3205, 0.6708], ["Hf", 0.6833, 0.4939, 0.9313], ["O", 0.236, 0.5615, 0.7454], ["O", 0.9996, 0.987, 0.9557], ["O", 0.884, 0.3318, 0.789], ["O", 0.6578, 0.6517, 0.9122], ["O", 0.1736, 0.1582, 0.9119], ["O", 0.5411, 0.0211, 0.8616], ["O", 0.2637, 0.1339, 0.7719], ["Hf", 0.2695, 0.0395, 0.6964], ["Hf", 0.7607, 0.339, 0.7528], ["O", 0.8009, 0.1943, 0.851], ["Hf", 0.2001, 0.8394, 0.8162], ["Hf", 0.3563, 0.8581, 0.8784], ["O", 0.3005, 0.6108, 0.6743], ["O", 0.8668, 0.1674, 0.9608]]}, "definitions": "The barrier for holes is the channel's valence edge less the insulator's, and that for electrons is the insulator's conduction edge less the channel's. By our own rule, the glass's valence edge passes over one filled level for every 20 anions, which in oxides usually puts it 0.2 to 0.7 eV under the highest, and with nitrogen can put it further. Its conduction edge passes over up to as many empty levels that are spread over fewer than ten atoms.", "notes_on_the_results": {"known_limit": "Against 12 measured cases on GaN and SiC, ten of this method's conduction edges were within about 0.8 eV, as often high as low. MgO's was about 3 eV too low, and that of an oxide of Al and Ti 1.5 eV too high. So a change in the barrier for electrons between insulators was no better than predicting none. "}, "run_times": ["r²SCAN and HSE06 on the channel's crystal (4 atoms): 11 s on 16 vCPUs (Intel Xeon).", "melt, quench and vibrations of the glass with PET-MAD, 6 runs (99 atoms): 858 to 1,550 s each on 4 vCPUs (AMD EPYC, Intel Xeon).", "r²SCAN relaxation of the glass in the DFT code, 6 runs (99 atoms): 121 to 575 s each on 16 vCPUs (AMD EPYC, Intel Xeon).", "levels of the glass in the DFT code, once with HSE06 and twice with dielectric-dependent PBE0, 6 runs (99 atoms): 457 to 883 s each on 16 vCPUs (AMD EPYC, Intel Xeon).", "melt and quench of the insulator on the channel with PET-MAD, 10 runs (282 atoms): 801 to 1,648 s each on 16 vCPUs (AMD EPYC, Intel Xeon).", "r²SCAN relaxation of the stack in the DFT code, 10 runs (372 atoms): 366 to 898 s each on 16 vCPUs (AMD EPYC, Intel Xeon)."]}